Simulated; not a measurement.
{"material": "amorphous SiO₂/largely crystalline HfO₂ with an oxide layer of 50% Ge and 50% Pm", "family": "dipole layers between amorphous silica and largely crystalline hafnia", "design": {"dopant": "Pm", "codopant": "Ge", "share": 50}, "added_cations_1e14_per_cm2": {"Ge": 3.63, "Pm": 3.63}, "method": "Learned potentials made this structure. NEP89 quenched the two films, and PET-MAD relaxed them, and then, with every mass set to 25 u, melted the middle of the stack at 5000 K, held it at 3200 K for 4.5 ps, cooled it to 1400 K in 9 ps and then to 100 K, and relaxed it. r²SCAN in our DFT code at 500 eV (PAW, Γ point, dipole correction) then relaxed it for up to 12 steps, towards 0.12 eV/Å. Atoms tagged 0 stayed where the potentials put them, and those tagged 2 moved as one body. The undoped stacks' and crystalline oxides' values were calculated beforehand in our DFT code, with the same PAW files. A threshold shift is the vacuum step of a blank, which is the same stack with a layer of HfO₂, less this stack's. The learned potential is poor for open 4f shells, so it melted La in place of Pm, and only the DFT relaxation tells the two apart. There Pm is trivalent, with its 4f electrons held in the core, so their levels are left out of the gap.", "check_against_measurements": "This method missed its check: for six elements, differences between mean shifts were 0.32 V off, where 0.25 was allowed and predicting no change gives 0.44. That supports a large change's direction, and not its size. The other quantities are unchecked. No measured shift was compared for Ge. No measured shift was compared for Pm.", "limits": "There is no silicon channel, gate metal or fixed charge, and the layer was put at the interface by hand. The potentials have no explicit long-range electrostatics. PET-MAD's energies favour large dipoles more than r²SCAN's do, so it probably exaggerates differences between layers. The slab's free faces can set its gap. The melt's height is fixed by an assumed volume for each oxide, which the added thickness mostly repeats.", "note": "This is one small glass. Its step scatters from glass to glass by 0.6 to 1.2 V, depending on the layer, so only the mean of many is a prediction. A state's shares are as our DFT code divides it among the atoms, and another division would give other shares.", "caution": "Some of these results are doubtful; see the notes after them.", "zero_of_the_shifts": "The blank only adds HfO₂ to HfO₂, which should shift nothing, yet its vacuum step lies 0.26 ± 0.05 V from that of the stack with no layer, for an unknown cause. So the zero of these shifts is unsure by about that much, and those from the blank were mostly more negative than the measured ones. This layer's mean shift is negative from the blank and positive from the stack with no layer, so the calculation doesn't show which way it moves a threshold.", "threshold_shift_of_all_cells_V": {"mean": -0.233, "standard_error": 0.072, "cells": 126, "mean_from_the_stack_with_no_layer": 0.036}, "r2SCAN": {"vacuum_step_hafnia_less_silica_eV": -2.081, "slab_gap_eV": 3.984, "highest_filled_state_shares": {"O": 0.93, "Si": 0.03, "Hf": 0.0, "Ge": 0.0, "Pm": 0.03}, "lowest_empty_state_shares": {"O": 0.4, "Si": 0.0, "Hf": 0.59, "Ge": 0.0, "Pm": 0.0}, "threshold_shift_V": 0.91, "largest_force_left_eV_per_angstrom": 0.095, "dopants": {"Ge": {"effective_coordination_number": 3.97, "oxygen_bond_angstrom": 1.762, "share_of_its_oxygens_on_Si": 0.07, "share_of_its_oxygens_on_Hf": 0.73}, "Pm": {"effective_coordination_number": 5.35, "oxygen_bond_angstrom": 2.376, "share_of_its_oxygens_on_Si": 0.44, "share_of_its_oxygens_on_Hf": 0.5}}, "Si_O_Si_bridges": 43, "oxygens_on_one_Si": 10, "O_O_bonds": 0}, "structure_from_the_learned_potentials": {"cell_angstrom": [10.5, 10.5, 29.0], "elements": "O O O O O Si Si O O O O O O O Si O O Si O O O Si Si Si Si O O Si O O O Si O Si O O O O O O O Si O O O Si O Si O O Si Si O O Si O Si O O Si Si O O O Si O Si O O Si O Si Hf Hf Hf Hf Hf O O O O Hf O O Hf O Hf Hf Hf O O O O Hf O Hf O O O O O O O O O O O O O O O Hf Hf O Hf O Hf O O O Hf O Hf O O O O Hf O Hf O Hf Hf Hf O O O O O O O O O Hf Ge O O O O Pm Ge Ge O Ge O Pm O Pm O O O Pm O O O O", "tags": "1110111100111110000111101000101100000110110110000100000100101100011000012121212121222121221112221112222122112112122122121111221111112122122122111111111111111111111111", "positions_angstrom": [[3.959, 9.346, 12.157], [2.504, 8.074, 10.483], [2.136, 4.736, 9.935], [6.349, 4.383, 5.633], [6.898, 9.179, 8.779], [3.582, 7.837, 11.729], [1.538, 3.958, 11.246], [7.045, 8.651, 11.29], [3.03, 7.819, 5.985], [0.044, 4.913, 8.364], [0.06, 0.314, 9.786], [8.119, 2.431, 11.973], [7.936, 0.539, 10.236], [4.953, 7.006, 11.49], [8.246, 8.057, 16.872], [4.617, 9.996, 6.154], [5.6, 1.878, 5.639], [1.66, 4.864, 8.42], [2.139, 3.711, 7.388], [0.492, 4.848, 12.057], [7.526, 6.16, 11.886], [8.027, 2.154, 10.426], [2.508, 9.148, 9.24], [7.954, 4.515, 5.897], [6.543, 7.094, 11.064], [3.749, 8.804, 8.334], [10.024, 2.492, 7.319], [2.183, 3.877, 5.767], [6.736, 2.807, 9.678], [4.959, 3.397, 7.713], [3.923, 1.379, 12.616], [1.349, 0.859, 10.571], [3.728, 3.622, 5.337], [8.817, 10.15, 6.033], [9.662, 0.844, 5.302], [1.021, 2.878, 5.171], [1.15, 9.013, 8.332], [5.32, 3.625, 12.53], [6.54, 6.714, 9.452], [2.187, 6.271, 7.825], [0.528, 9.811, 16.066], [4.22, 2.748, 11.787], [5.723, 0.973, 8.112], [9.24, 8.7, 9.839], [2.599, 0.2, 9.723], [6.803, 7.678, 8.184], [1.872, 5.429, 5.358], [10.202, 9.527, 8.816], [5.679, 7.827, 7.015], [8.016, 6.649, 16.116], [5.149, 3.364, 6.085], [10.038, 2.383, 5.691], [9.385, 9.998, 7.535], [8.171, 4.303, 7.513], [5.798, 0.552, 6.53], [4.32, 2.428, 10.175], [9.48, 3.697, 8.261], [8.848, 3.365, 5.151], [1.222, 2.451, 10.701], [4.233, 8.568, 6.82], [7.773, 9.465, 10.103], [9.207, 3.004, 9.678], [7.244, 10.468, 6.15], [8.555, 5.945, 5.381], [9.135, 7.288, 6.1], [2.899, 3.721, 12.15], [5.394, 2.376, 8.917], [8.223, 7.359, 7.459], [0.26, 7.228, 6.278], [1.817, 6.752, 6.313], [8.934, 8.699, 5.299], [3.053, 0.031, 12.81], [1.002, 1.354, 23.413], [5.02, 5.042, 19.566], [3.596, 3.104, 22.328], [10.181, 8.566, 19.592], [8.844, 6.604, 22.304], [1.56, 7.813, 19.326], [2.48, 4.853, 22.032], [5.291, 0.243, 16.236], [7.725, 4.855, 22.02], [6.852, 1.614, 19.723], [4.967, 3.108, 23.801], [7.409, 10.098, 23.838], [6.261, 1.352, 23.424], [8.561, 9.718, 20.171], [3.597, 6.606, 22.325], [8.305, 4.958, 19.689], [8.842, 10.104, 22.304], [2.153, 3.102, 23.849], [8.252, 9.267, 15.824], [6.944, 8.381, 17.84], [9.159, 1.12, 14.948], [6.262, 4.854, 23.421], [10.211, 3.104, 23.78], [1.006, 4.852, 23.415], [1.11, 7.084, 15.129], [9.975, 9.011, 13.554], [4.031, 3.016, 15.935], [5.006, 1.36, 21.842], [5.007, 8.354, 21.841], [7.41, 6.604, 23.836], [2.152, 6.604, 23.841], [5.018, 1.781, 18.5], [7.726, 8.353, 22.017], [10.254, 1.357, 21.823], [10.444, 5.17, 19.099], [3.664, 3.364, 20.2], [10.254, 8.358, 21.825], [6.525, 6.308, 19.922], [2.448, 1.738, 17.561], [6.263, 8.352, 23.42], [5.031, 8.92, 16.976], [7.41, 3.105, 23.838], [1.005, 8.355, 23.412], [3.365, 6.111, 20.174], [3.595, 10.107, 22.324], [4.966, 10.107, 23.796], [6.624, 2.806, 16.313], [2.151, 10.105, 23.845], [3.041, 1.604, 19.42], [8.883, 6.908, 20.232], [2.144, 8.741, 15.626], [8.167, 1.415, 18.229], [10.212, 6.605, 23.779], [4.966, 6.606, 23.801], [8.851, 2.958, 20.228], [6.732, 8.452, 19.982], [3.014, 9.335, 17.467], [8.682, 2.363, 16.353], [6.492, 3.621, 19.819], [1.721, 4.756, 19.843], [8.843, 3.105, 22.305], [10.168, 1.724, 19.161], [2.478, 1.356, 22.03], [10.254, 4.852, 21.827], [2.362, 4.556, 17.964], [2.481, 8.358, 22.031], [5.004, 4.859, 21.842], [3.205, 10.182, 20.14], [10.21, 10.11, 23.778], [7.725, 1.354, 22.026], [5.292, 5.225, 17.603], [6.782, 5.003, 16.358], [3.018, 8.707, 19.158], [1.676, 4.136, 15.42], [5.891, 5.232, 14.623], [4.144, 7.858, 15.658], [9.584, 7.887, 17.768], [3.74, 5.107, 14.099], [5.17, 1.9, 16.718], [9.67, 9.945, 14.982], [8.68, 4.098, 15.319], [2.421, 3.277, 16.717], [1.605, 0.226, 12.055], [0.346, 7.131, 12.812], [10.361, 2.701, 17.391], [10.39, 5.403, 16.702], [0.437, 10.427, 19.22], [4.696, 8.174, 18.925], [6.087, 10.294, 19.934], [7.55, 4.234, 13.07], [1.302, 2.718, 19.859], [2.714, 10.076, 14.306], [8.231, 4.597, 17.804], [2.733, 6.997, 12.822]]}, "structure_after_r2SCAN": {"cell_angstrom": [10.5, 10.5, 29.0], "elements": "O O O O O Si Si O O O O O O O Si O O Si O O O Si Si Si Si O O Si O O O Si O Si O O O O O O O Si O O O Si O Si O O Si Si O O Si O Si O O Si Si O O O Si O Si O O Si O Si Hf Hf Hf Hf Hf O O O O Hf O O Hf O Hf Hf Hf O O O O Hf O Hf O O O O O O O O O O O O O O O Hf Hf O Hf O Hf O O O Hf O Hf O O O O Hf O Hf O Hf Hf Hf O O O O O O O O O Hf Ge O O O O Pm Ge Ge O Ge O Pm O Pm O O O Pm O O O O", "tags": "1110111100111110000111101000101100000110110110000100000100101100011000012121212121222121221112221112222122112112122122121111221111112122122122111111111111111111111111", "positions_angstrom": [[4.004, 9.311, 12.088], [2.512, 8.028, 10.471], [2.142, 4.711, 9.933], [6.349, 4.383, 5.633], [6.89, 9.169, 8.795], [3.613, 7.8, 11.692], [1.554, 3.934, 11.245], [7.057, 8.597, 11.288], [3.03, 7.819, 5.985], [0.044, 4.913, 8.364], [0.07, 0.297, 9.806], [8.127, 2.423, 11.97], [7.939, 0.516, 10.259], [4.97, 6.944, 11.472], [8.397, 8.096, 16.685], [4.617, 9.996, 6.154], [5.6, 1.878, 5.639], [1.66, 4.864, 8.42], [2.139, 3.711, 7.388], [0.516, 4.83, 12.054], [7.538, 6.077, 11.815], [8.042, 2.134, 10.426], [2.504, 9.129, 9.241], [7.954, 4.515, 5.897], [6.56, 7.048, 11.033], [3.749, 8.804, 8.334], [10.024, 2.492, 7.319], [2.183, 3.877, 5.767], [6.75, 2.786, 9.677], [4.959, 3.397, 7.713], [4.009, 1.35, 12.589], [1.363, 0.839, 10.581], [3.728, 3.622, 5.337], [8.817, 10.15, 6.033], [9.662, 0.844, 5.302], [1.021, 2.878, 5.171], [1.15, 9.013, 8.332], [5.33, 3.64, 12.506], [6.531, 6.689, 9.425], [2.187, 6.271, 7.825], [0.617, 9.817, 15.885], [4.246, 2.728, 11.766], [5.723, 0.973, 8.112], [9.238, 8.689, 9.821], [2.607, 0.176, 9.732], [6.803, 7.678, 8.184], [1.872, 5.429, 5.358], [10.202, 9.527, 8.816], [5.679, 7.827, 7.015], [8.196, 6.658, 15.976], [5.149, 3.364, 6.085], [10.038, 2.383, 5.691], [9.385, 9.998, 7.535], [8.171, 4.303, 7.513], [5.798, 0.552, 6.53], [4.328, 2.429, 10.16], [9.48, 3.697, 8.261], [8.848, 3.365, 5.151], [1.226, 2.431, 10.716], [4.233, 8.568, 6.82], [7.778, 9.442, 10.114], [9.218, 2.987, 9.672], [7.244, 10.468, 6.15], [8.555, 5.945, 5.381], [9.135, 7.288, 6.1], [2.922, 3.693, 12.149], [5.406, 2.375, 8.908], [8.223, 7.359, 7.459], [0.26, 7.228, 6.278], [1.817, 6.752, 6.313], [8.934, 8.699, 5.299], [3.128, 0.006, 12.763], [1.199, 1.458, 23.218], [5.197, 5.1, 19.393], [3.793, 3.208, 22.133], [10.351, 8.676, 19.381], [9.041, 6.708, 22.11], [1.727, 7.909, 19.202], [2.677, 4.957, 21.838], [5.386, 0.268, 16.064], [7.922, 4.959, 21.825], [7.03, 1.691, 19.524], [5.164, 3.212, 23.607], [7.606, 10.203, 23.643], [6.458, 1.457, 23.229], [8.754, 9.821, 19.985], [3.794, 6.71, 22.13], [8.485, 5.052, 19.482], [9.039, 10.208, 22.109], [2.35, 3.206, 23.654], [8.375, 9.273, 15.603], [7.088, 8.429, 17.647], [9.306, 1.124, 14.746], [6.458, 4.958, 23.227], [10.408, 3.208, 23.585], [1.203, 4.956, 23.22], [1.09, 7.046, 15.09], [10.09, 8.987, 13.345], [4.155, 3.061, 15.759], [5.203, 1.464, 21.648], [5.204, 8.458, 21.646], [7.607, 6.708, 23.641], [2.349, 6.709, 23.647], [5.171, 1.855, 18.311], [7.923, 8.458, 21.822], [10.45, 1.462, 21.628], [10.604, 5.283, 18.866], [3.836, 3.448, 20.015], [10.451, 8.462, 21.63], [6.7, 6.381, 19.733], [2.557, 1.816, 17.406], [6.46, 8.456, 23.225], [5.15, 8.926, 16.776], [7.606, 3.209, 23.643], [1.202, 8.459, 23.218], [3.555, 6.209, 19.98], [3.792, 10.211, 22.13], [5.162, 10.211, 23.602], [6.765, 2.819, 16.107], [2.348, 10.209, 23.651], [3.19, 1.694, 19.242], [9.055, 7.016, 20.042], [2.208, 8.697, 15.546], [8.356, 1.503, 18.032], [10.409, 6.709, 23.584], [5.163, 6.71, 23.606], [9.061, 3.064, 20.031], [6.901, 8.526, 19.788], [3.141, 9.377, 17.314], [8.832, 2.389, 16.118], [6.671, 3.688, 19.662], [1.874, 4.872, 19.638], [9.04, 3.209, 22.11], [10.348, 1.847, 18.92], [2.675, 1.461, 21.835], [10.451, 4.957, 21.632], [2.522, 4.626, 17.782], [2.678, 8.462, 21.837], [5.201, 4.963, 21.647], [3.388, 10.277, 19.964], [10.407, 10.214, 23.584], [7.922, 1.458, 21.832], [5.46, 5.266, 17.443], [6.931, 5.034, 16.194], [3.196, 8.786, 19.012], [1.83, 4.231, 15.238], [5.992, 5.254, 14.503], [4.208, 7.806, 15.555], [9.727, 7.966, 17.597], [3.865, 5.066, 13.935], [5.301, 1.933, 16.523], [9.792, 9.938, 14.751], [8.792, 4.134, 15.095], [2.544, 3.346, 16.535], [1.663, 0.238, 12.068], [0.479, 7.009, 12.863], [10.524, 2.81, 17.13], [10.482, 5.377, 16.507], [0.624, 10.554, 19.036], [4.873, 8.271, 18.764], [6.278, 10.377, 19.776], [7.529, 4.229, 12.985], [1.458, 2.842, 19.67], [2.835, 10.02, 14.256], [8.394, 4.602, 17.621], [2.79, 6.961, 12.818]]}, "notes_on_the_results": {"known_limit": "Where our DFT code holds a lanthanide's 4f shell in the core, it uses pslibrary's PAW files with an added f projector. That projector was set by agreement with VASP, so a repeat in VASP isn't wholly independent. "}, "run_times": ["melt and quench of 2 cells with the learned potential PET-MAD, 64 runs (166 atoms): 2,229 to 7,440 s each on 4 vCPUs (AMD EPYC, Intel Xeon).", "r²SCAN relaxation in our DFT code, 127 runs (166 atoms): 146 to 2,264 s each on 16 vCPUs (AMD EPYC, Intel Xeon).", "HSE06 single point in our DFT code, 4 runs (166 atoms): 524 to 1,050 s each on 16 vCPUs (AMD EPYC, Intel Xeon)."]}